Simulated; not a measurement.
{"formula": "ZnS", "space_group": "F-43m", "property": "the elastic constants, and the bulk, shear and Young's moduli", "method": {"name": "small strains, starting from the crystal as relaxed in LDA", "program": "our DFT code", "run_in": "LDA", "as_run": ["Our DFT code strained the relaxed crystal, in LDA."], "in_general": "The cell is strained slightly along each independent direction, its atoms are relaxed, and the elastic constants are read from the stresses, in the ground state's own method and magnetic order. The moduli are Hill's means for a dense polycrystal at 0 K. They say how a perfect crystal gives at first, and nothing of when it yields or breaks. Our DFT code, VASP or ABINIT gives the forces and stresses, and our own scripts fit the constants to them. Outside our DFT code they also relax the atoms, and they correct VASP's stress for its cutoff."}, "notes": ["Our DFT code strained the relaxed crystal, in LDA."], "values": {"bulk_modulus_in_GPa": 86, "shear_modulus_in_GPa": 37, "Young's_modulus_in_GPa": 98}, "structure": {"cell": {"a": 5.297}, "sites": [["Zn", "4a", 0, 0, 0], ["S", "4c", 0.25, 0.25, 0.25]], "relaxed_in": "LDA", "starting_structure": "a measured one from the Crystallography Open Database"}, "notes_on_the_results": {"notes": ["Elastic constants in GPa (atoms relaxed under strains of about 1%): C₁₁ = 117, C₁₂ = 71.3, C₄₄ = 52.1.", "A polycrystal, by Hill's mean: bulk modulus 86.4 GPa, shear modulus 37.3 GPa, Young's modulus 97.8 GPa, Poisson's ratio 0.31."]}, "run_times": {"this_calculation": ["Our DFT code, LDA relaxation in a fixed cell for the elastic constants, 2 runs (2 atoms, 8×8×8 k-mesh, 3 steps): 10 to 12 s each on 4 vCPUs (Intel Xeon)."]}}